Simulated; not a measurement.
{"formula": "TlBaScF6", "space_group": "P312", "property": "band gap", "method": {"name": "HSE06, without phonons or spin–orbit coupling, but for the values that name the coupling", "program": "dft", "known_error": "In our tests on ten halides of Tl or Pb, HSE06 without spin–orbit coupling missed the measured gap by 0.3 eV on average, either way."}, "notes": ["HSE06's band edges were sought on its k-mesh, at points where the ground state's bands lie at or near their edges, and where its own levels pointed to a narrower gap. So a place that symmetry doesn't fix is usually taken from those bands, and is only rough.", "The change that spin–orbit coupling makes to the gap is from HSE06 made self-consistent with it.", "In our tests on five halides of Tl or Pb, HSE06's gap with the coupling was 0.4 to 1.0 eV narrower than the measured one.", "Coordinates of k are in the reciprocal axes of the conventional cell."], "values": {"band_gap_eV": 5.59, "gap_type": "indirect", "valence_top_at": "near k = (0.67, −0.33, 0.41)", "conduction_bottom_at": "A", "least_direct_gap_eV": 5.74, "least_direct_gap_at": "A", "band_gap_with_spin_orbit_eV": 5.42, "least_direct_gap_with_spin_orbit_eV": 5.57}, "structure": {"cell": {"a": 6.236, "c": 5.212}, "sites": [["Tl", "1a", 0, 0, 0], ["Ba", "1d", "1/3", "2/3", 0.5], ["Sc", "1e", "2/3", "1/3", 0], ["F", "6l", 0.4142, 0.0516, 0.7788]], "relaxed_in": "r²SCAN", "starting_structure": "a calculated one from the Alexandria database"}, "ground_state": {"method": "r²SCAN", "program": "dft", "energy_above_hull_meV_per_atom": 98, "band_gap_eV": 4.82, "band_gap_with_spin_orbit_eV": 4.63, "magnetic_order": "none"}, "run_times": {"this_property": ["HSE06 single point with band energies, 2 runs (9 atoms): 7 s (24 k-points, bands at 2 k-points) and 42 s (36 k-points, bands at 3 k-points) on 16 vCPUs.", "HSE06+SOC single point with band energies (9 atoms, 24 k-points, bands at 2 k-points): 51 s on 16 vCPUs (AMD EPYC).", "Together these used 27 vCPU-minutes."]}}